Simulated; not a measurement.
{"formula": "InSe", "space_group": "R3m", "property": "a calculation that gave no result", "of": {"calculation": "a search for hops in a learned potential", "settings": {"ion": "Se", "by": "interstitial"}}, "method": {"name": "a search for hops in a learned potential, for the crystal as relaxed in r²SCAN+rVV10", "program": "UPET 0.3.1, and the DFT code"}, "caution": "The crystal's structure or ground state is in some doubt; see the notes after the results.", "structure": {"cell": {"a": 4.019, "c": 25.252}, "sites": [["In", "3a", 0, 0, 0], ["In", "3a", 0, 0, 0.1103], ["Se", "3a", 0, 0, 0.2832], ["Se", "3a", 0, 0, 0.4938]], "relaxed_in": "r²SCAN+rVV10", "starting_structure": "a calculated one from the Materials Project"}, "ground_state": {"method": "r²SCAN+rVV10", "program": "dft", "energy_above_hull_meV_per_atom": 0, "magnetic_order": "none"}, "notes_on_the_results": {"notes": ["No barrier is given for interstitial Se, since the search in the learned potential failed to reach the saddle of a hop that may decide the barrier, and a second search, in PET-OMat, gave no sound path either. So DFT had no sound path to calculate. The search ran in the learned potential PET-MAD, in a supercell of 64 atoms that repeats every 12.5 Å, with the crystal's lattice held. The interstitial and its saddles were then relaxed again in a cell of 256 atoms (20.4 Å), whose energies are given. The potential has no notion of charge. The interstitial is at (0.12, 0.24, 0.06), with 2 In at 2.52 to 2.55 Å and 2 Se at 3.45 to 3.55 Å (1 atom of In has moved 1.1 Å). Energies are counted from the interstitial's lowest form. The lowest hops are one of 1.42 Å along a, with its saddle at 0.03 eV; one of 3.51 Å along ⟨2 −1 0⟩, at 1.48 eV. Of 3 candidate hops, 2 were followed to a saddle. As the potential relaxes them, without DFT, the hops that it followed to a saddle cross the crystal in the ab plane at 1.48 eV, which is at best an upper limit. That figure doesn't count as a value. Halfway along, and roughly relaxed by the potential in the smaller cell, one hop whose saddle wasn't reached lies at 1.56 eV. The search broke down there, so that is no result. Its band had its highest image at 9.23 eV when given up, which is no result either. The search was then repeated with PET-OMat as the potential. As the potential relaxes them, without DFT, the hops that it followed to a saddle cross the crystal in the ab plane at 1.37 eV, which is at best an upper limit. That figure doesn't count as a value. Halfway along, and roughly relaxed by the potential in the smaller cell, one hop whose saddle wasn't reached lies at 1.43 eV. The search broke down there, so that is no result. Its band had its highest image at 2.87 eV when given up, which is no result either. Every barrier, place, length and energy here, but the perfect crystal's, comes from structures that the learned potential relaxed and DFT didn't. Fixed settings of the search for hops, unless a run says otherwise: BFGS relaxes the defect's forms to 0.015 eV/Å or for 150 steps, whichever comes first. A band starts with 5 to 9 images between its ends, and has springs of 1 eV/Å² and the improved tangent. FIRE moves it to 0.3 eV/Å or for 25 steps, and then, with its top image climbing and looser limits for the others, to 0.04 eV/Å or for 80 steps. A band that passes a resting place is split there. A top image that hasn't settled is then moved on its own, by BFGS. A hop is given up if its ends relax to other places, if over 0.12 eV/Å is left on its top image, or if an atom jumps over 2.2 Å between images. In a larger cell BFGS relaxes each form and saddle to 0.01 eV/Å or for 110 steps, with a saddle kept from moving along its band. Any band still running 120 minutes into the search is stopped, and so is any relaxation at 180 minutes. Within one search, any second potential only recalculates the energies, with no atom moved, and its figures aren't given here.", "The remaining notes are on the crystal's structure and ground state.", "At its size, the gap in r²SCAN+rVV10 is typically 20 to 40% too narrow, by our tests, and can be under half the real one."]}, "run_times": {"this_calculation": ["The learned potential PET-MAD, relaxations and nudged elastic bands for an interstitial's hops (65 atoms, at least 2 paths, minima and saddles relaxed again with 257 atoms): 5.7 min on 16 vCPUs (Intel Xeon).", "The learned potential PET-OMat, relaxations and nudged elastic bands for an interstitial's hops (65 atoms, at least 3 paths, minima and saddles relaxed again with 257 atoms): 10 min on 16 vCPUs (AMD EPYC).", "Together these used 4.3 vCPU-hours."]}}